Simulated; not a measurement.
{"formula": "LiNiH3", "space_group": "Pm-3m", "property": "band gap", "method": {"name": "HSE06, without phonons or spin–orbit coupling", "program": "dft", "known_error": "In our tests HSE06 closed several narrow gaps, of up to 0.3 eV, and an optical one of 0.75 eV. A zero can also be false where the real crystal has a lower symmetry."}, "values": {"band_gap_eV": 0.0}, "structure": {"cell": {"a": 3.216}, "sites": [["Li", "1a", 0, 0, 0], ["Ni", "1b", 0.5, 0.5, 0.5], ["H", "3c", 0, 0.5, 0.5]], "relaxed_in": "r²SCAN", "starting_structure": "a calculated one from the Materials Cloud three-dimensional crystals database, as copied in the data set Massive Atomic Diversity"}, "ground_state": {"method": "r²SCAN", "program": "dft", "energy_above_hull_meV_per_atom": 0, "band_gap_eV": 0.0, "magnetic_order": "none"}, "run_times": {"this_property": ["HSE06 single point with band energies (5 atoms, 500 k-points, bands at 2 k-points): 17 s on 16 vCPUs (AMD EPYC).", "HSE06 single point (5 atoms, 500 k-points): 6 s on 16 vCPUs (AMD EPYC).", "Together these used 6.1 vCPU-minutes."]}}